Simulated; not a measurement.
{"formula": "RbLaW2O8", "space_group": "C2/m", "property": "point defect", "of": {"defect": "La on W's site", "site": ["W", "4h", 0, 0.3369, 0.5]}, "method": {"name": "r²SCAN supercell at one k-point, searched from several starting structures in PBEsol, relaxed in VASP, given its energies by single points in our DFT code, corrected for its size, and set against HSE06's band edges", "program": "VASP 6.6.1 for the supercells' structures, with our DFT code for their energies, our DFT code for the band edges and the permittivity, and pydefect 0.10.1 for the correction", "known_error": "This sort of defect wasn't checked systematically, but donors' levels deeper than 0.1 eV were 0.4 eV from measured ones on average, and anion vacancies' 0.6 eV, and localised holes were up to 0.8 eV too deep; formation energies were 0.5 eV off for Schottky and Frenkel pairs, nearly all in halides, and a like calculation of neutral oxygen vacancies was 0.8 eV off. All those tests but the oxygen vacancies' had VASP's energies for the supercells, and not our DFT code's. The cells weren't relaxed again in our DFT code, which would usually change the energies only slightly. A capture's relaxation and emission peak are more sensitive to that."}, "notes": ["Where La has a partly filled d or f shell, its levels are less sure, since r²SCAN misplaces such a shell.", "The remaining notes are on the crystal's structure and ground state.", "In a wide-gap oxide of Ti, V, Nb, Ta, Mo or W, the gap in r²SCAN is typically 0 to 15% below the measured edge of absorption, by our tests."], "caution": "Some of these results are doubtful; see the notes after them.", "structure": {"cell": {"a": 10.39, "b": 10.941, "c": 7.682, "beta": 126.03}, "sites": [["Rb", "4i", 0.1853, 0, 0.5322], ["La", "4g", 0, 0.1973, 0], ["W", "4h", 0, 0.3369, 0.5], ["W", "4i", 0.3024, 0, 0.0672], ["O", "4i", 0.0836, 0, 0.9084], ["O", "4i", 0.4859, 0, 0.6547], ["O", "8j", 0.0438, 0.2389, 0.3571], ["O", "8j", 0.1667, 0.3745, 0.0519], ["O", "8j", 0.2154, 0.3743, 0.7307]], "relaxed_in": "r²SCAN", "starting_structure": "a measured one from the Crystallography Open Database"}, "values": {"host_band_gap_eV": 5.2, "stable_charges": null, "transition_levels": [{"charges": "0/-1", "above_valence_band_eV": null, "below_conduction_band_eV": null}, {"charges": "-1/-2", "above_valence_band_eV": null, "below_conduction_band_eV": null}, {"charges": "-2/-3", "above_valence_band_eV": 2.6, "below_conduction_band_eV": 2.59, "kind": "hole localised at the defect"}], "formation_energy_with_fermi_level_at_valence_band_top_eV": {"0": 4.87, "-1": null, "-2": 9.57, "-3": 12.17}, "formation_energy_with_fermi_level_in_mid_gap_eV": null, "growth_for_these_energies": {"favours_the_defect": "most", "chemical_potentials_from_elements_at_0_K_eV": {"La": -8.0, "W": -6.87}, "in_equilibrium_with": ["O₂ gas at 1000 K and 1 bar", "solid La₂WO₆ from the Materials Project", "solid Rb₂WO₄ from the Materials Project"]}, "opposite_growth": {"chemical_potentials_from_elements_at_0_K_eV": {"La": -5.49, "W": 0.0}, "in_equilibrium_with": ["elemental W", "solid Rb₂W₂O₇ from the Materials Project", "solid RbW₃O₉"], "adds_to_formation_energy_eV": 4.35}, "unpaired_electrons": {"0": 1, "-1": 0, "-2": 1, "-3": 0}, "capture_of_a_carrier": {"charge_before": -2, "captures": "electron", "zero_phonon_line_eV": 2.59, "relaxation_energy_eV": 0.87, "mean_phonon_energy_meV": 58, "huang_rhys_factor": 15.1, "classical_barrier_to_nonradiative_capture_eV": 0.86, "emission_peak_if_radiative_eV": 1.72, "emission_width_at_300_K_eV": 0.59}}, "ground_state": {"method": "r²SCAN", "program": "our DFT code", "energy_above_hull_meV_per_atom": 0, "magnetic_order": "none"}, "notes_on_the_results": {"notes": ["Charges from +3 to −3 were calculated, in a supercell of 96 atoms whose images lie 10.9 Å apart. There, at one mean-value k-point, away from Γ, VASP relaxed 29 defect structures with PBEsol, and then, with r²SCAN, the best at each charge that the defect held. A relaxation stops, often at its first step in the second functional, once it is predicted to gain under 4 meV more in the first or 8 meV in the second, and that gain is counted. One that runs out of steps may have up to 50 meV left. The size correction (after Kumagai and Oba) uses a static permittivity of 12.3 to 14.2 by axis. Of two sites it is on the one that is lowest at a charge of −3, by 0.68 eV in PBEsol. Its other charges were started only there, and on another site its levels may differ.", "Aligned by the mean electrostatic potential, HSE06's valence-band top lies 0.72 eV below r²SCAN's, and its conduction-band bottom 0.46 eV above r²SCAN's, whose gap is 4.01 eV with the supercell's settings. These values leave out spin–orbit coupling, which narrows the ground state's gap by 0.08 eV. Unless it is said below, a deep level stays put while those edges move, so its depth changes by that edge's shift.", "The formation energies and levels are from single points in our DFT code with r²SCAN, at the same k-point, on the structures that VASP relaxed: the perfect cell's and the defect's at charges of +3, +2, +1, 0, −1, −2 and −3, and also as the trapped hole distorts it. The elements' energies are our DFT code's too, as the chemical potentials are. The structures, the spins, the orbitals that decide which states count and the relaxation that follows a capture are VASP's. So are r²SCAN's own gap and band edges above, and the energy by which the perfect crystal traps a carrier, which therefore compares only roughly with the energies here.", "At the level (−2/−3) the hole is localised on and around one O (one with 2 La and 1 Rb neighbours). Its energy is taken from the orbital that it empties, in the distorted cell with that orbital filled, since r²SCAN would spread it out, and moves with the valence-band top from r²SCAN to HSE06.", "At a charge of −3, it has 6 O at 2.19 to 2.60 Å, where W had 6 O at 1.77 to 2.20 Å, and lies 0.3 Å off the site. At a charge of 0, with one unpaired electron and 93% of the atoms' spin on two O, it has 6 O at 2.26 to 2.49 Å, where W had 6 O at 1.77 to 2.20 Å, and lies 0.5 Å off the site, and one O atom has moved 2.3 Å off its site, and two O have formed a bond of 1.36 Å. At a charge of +1, with two unpaired electrons and 89% of the atoms' spin on four O, it has 6 O at 2.22 to 2.46 Å, where W had 6 O at 1.77 to 2.20 Å, and lies 0.5 Å off the site, and one O atom has moved 2.3 Å off its site, and two O have formed a bond of 1.36 Å. At a charge of +2, with one unpaired electron and 92% of the atoms' spin on two O, it has 5 O at 2.22 to 2.46 Å, where W had 6 O at 1.77 to 2.20 Å (of which 1 O is now 2.76 Å away), and lies 0.4 Å off the site, and 2 O atoms have moved 1.3 to 1.4 Å away from the defect's site, and two O have formed a bond of 1.33 Å. At a charge of +3, with two unpaired electrons and 74% of the atoms' spin on four O, it has 5 O at 2.21 to 2.45 Å, where W had 6 O at 1.77 to 2.20 Å (of which 1 O is now 2.77 Å away), and lies 0.3 Å off the site, and 2 O atoms have moved 1.3 Å away from the defect's site, and two O have formed a bond of 1.35 Å. At a charge of −2 the defect has the localised hole. 33% of its orbital is on one O, with 32% on another O and 17% on one La nearby. The first O's 2 bonds to La, of 2.10 to 2.19 Å, change by between −0.06 and +0.16 Å, and its bond to Rb, of 2.73 Å, lengthens by 0.15 Å. The O moves 0.32 Å relative to those neighbours.", "At a charge of −2 the defect can capture an electron from the conduction-band bottom, which frees 2.59 eV. The atoms then move, by 3.1 amu^½ Å in mass-weighted distance, and give 0.87 eV to phonons, so the emission peaks at 1.72 eV. Of that relaxation, 0.31 eV is the correction for the cell's size, mostly for the ions' polarisation beyond it. The motion and its forces are only those within the cell. By the forces that set off that motion, the phonons' mean energy is 58 meV, and so the Huang–Rhys factor is 15. That makes the band 0.53 eV wide at half its height in the cold, and 0.59 eV at 300 K. The two states' parabolas cross 0.86 eV up, which is the classical barrier to capture without light. Any error in HSE06's gap passes into these energies. Stiff modes rule the phonons' mean energy, so the Huang–Rhys factor is a lower bound. The electron is taken from its band's edge, though by this method it first traps itself in this crystal, by 0.73 eV, which would lower the zero-phonon line by as much. In our tests in GaN, this method's emission peaks were 0.15 to 0.9 eV too low.", "At a charge of +1, but for the move of the valence-band top to HSE06's, holes are bound hardly more deeply than in the perfect crystal, if at all, and may lie on the host. So that charge isn't counted. The closed shell at a charge of −1 came out unstable beside a stable open one, from whose structure it wasn't started. So a lower form or spin of it may have been missed, and its energy and levels aren't settled. That charge may be the lowest in mid-gap, so the energy there isn't settled. By this method a hole also traps itself in the perfect crystal, by 0.74 eV, so no more than the rest of its depth binds it to the defect. Whether a charge more positive than 0 is stable isn't known, since that turns on an energy that this method can't give.", "These numbers aren't settled, and are only for information. The charges that came out stable are +3, +2, +1, 0, −2 and −3. With the Fermi level at the valence-band top, the formation energy came out at 1.78 eV at a charge of +3, 2.52 eV at +2, 3.60 eV at +1 and 7.41 eV at −1. Counted from the valence-band top, the runs put the level (+3/+2) at 0.74 eV, the level (+2/+1) at 1.07 eV, the level (+1/0) at 1.27 eV and the level (0/−2) at 2.35 eV. In mid-gap the formation energy came out at 4.37 eV.", "O₂ is taken as no richer than at 1000 K and 1 bar, and all else is at 0 K. With the Fermi level less than 1.14 eV below the conduction-band bottom its energy is below zero, so it would form until it had pushed the Fermi level back.", "Its structure at a charge of −1 isn't described here, and may differ by bonds that are broken or made. Each charge's spin was chosen at a k-point that splits degenerate levels, and in PBEsol unless another came close there, so a higher one may be the true one. Only the nearest neighbours are listed, so longer bonds may be left out. In such a compound of W, HSE06's gap may be too wide as well as too narrow, and the levels' depths err with it. The edges' error also passes into the formation energies of charged states, and of those with a shallow or localised carrier.", "Another form of this crystal is 2 meV per atom lower, so this one may be unstable to a distortion that this supercell can't hold."]}, "run_times": {"this_property": ["Our DFT code, r²SCAN single point (24 atoms, 3×3×3 k-mesh): 12 s on 4 vCPUs (Intel Xeon 6975P-C).", "Our DFT code, HSE06 single point with band energies (24 atoms, 16 k-points, bands at 4 k-points): 57 s on 16 vCPUs (AMD EPYC).", "Our DFT code, r²SCAN single point with band energies (24 atoms, 60 k-points, bands at 4 k-points): 9 s on 16 vCPUs (Intel Xeon).", "Our DFT code, r²SCAN DFPT Γ-point phonons, permittivity and Born charges with their ground state (24 atoms, 3×3×3 k-mesh, further k-points of its own for the field's response): 6 s on one H100 GPU.", "pydefect, finite-size charge corrections, 42 runs: 2 to 7 s each on 4 vCPUs, summing to 1.8 min.", "Our DFT code, r²SCAN single point, 9 runs (96 atoms, 1 k-point): from 27 s (charged cell) to 83 s (spin-polarised, charged cell) on 4 vCPUs (Intel Xeon), summing to 8.2 min.", "Our DFT code, r²SCAN single point with band energies (24 atoms, 60 k-points, bands at 14 k-points): 27 s on 4 vCPUs (Intel Xeon).", "Its runs, timed or not, include those on the perfect crystal, and any on an element, but not those behind its hull of competing phases."]}}